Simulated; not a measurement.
{"formula": "TlPb2OsO6", "space_group": "P2_1/c", "property": "band gap", "method": {"name": "HSE06, without phonons or spin–orbit coupling", "program": "dft", "known_error": "In our tests HSE06 and r²SCAN disagreed on which magnets are half-metals, as on Co₂MnSi and Co₂FeSi, and we have no test of one spin's gap against measurement."}, "notes": ["HSE06 exaggerates a metal's splitting of the spins, and can make a half-metal of one that really has no such gap, or no moments.", "The calculation keeps the crystal's symmetry, so it could miss a gap that needs orbitals or charges to order, or atoms to pair.", "Spin–orbit coupling, which is left out, can open a gap in a partly filled 4d or 5d shell.", "An atomic sphere holds only a third to three quarters of a 4d or 5d ion's spin.", "The remaining notes are on the crystal's structure and ground state.", "Without a U, r²SCAN can turn an insulating oxide or halide with moments into a metal.", "The magnetic orders were compared without spin–orbit coupling, which is strong on Os, and can change which is lowest.", "r²SCAN can give a metal moments that are too large, or that the real one lacks, and can choose the wrong order."], "structure": {"cell": {"a": 5.677, "b": 6.698, "c": 9.918, "beta": 124.08}, "sites": [["Tl", "2a", 0, 0, 0], ["Pb", "4e", 0.2236, 0.0226, 0.7273], ["Os", "2d", 0.5, 0, 0.5], ["O", "4e", 0.1921, 0.1407, 0.4903], ["O", "4e", 0.2312, 0.6925, 0.8659], ["O", "4e", 0.4352, 0.1329, 0.3141]], "relaxed_in": "r²SCAN", "starting_structure": "a calculated one from the Alexandria database"}, "values": {"band_gap_eV": 0.0, "gap_of_one_spin_eV": 0.94, "sizes_of_the_largest_moments_within_atomic_spheres_μB": {"Os": 0.52}}, "ground_state": {"method": "r²SCAN", "program": "dft", "energy_above_hull_meV_per_atom": 14, "band_gap_eV": 0.0, "band_gap_with_spin_orbit_eV": 0.0, "magnetic_order": "ferromagnetic"}, "notes_on_the_results": {"notes": ["The valence and conduction bands overlap, by at least 0.49 eV.", "It is a half-metal in HSE06: the minority spin has a gap of 0.94 eV, with the Fermi level about 0.5 eV above the gap's lower edge.", "In r²SCAN it isn't a half-metal."]}, "run_times": {"this_property": ["HSE06 single point with band energies (20 atoms, 54 k-points, bands at 13 k-points, spin-polarised): 2.6 min on 16 vCPUs (Intel Xeon).", "HSE06 single point with band energies (20 atoms, 54 k-points, bands at 13 k-points, spin-polarised): 98 s on 32 vCPUs (Intel Xeon).", "PBEsol+U single point, 5 runs (20 atoms, 12 k-points, spin-polarised): 13 to 18 s each on 4 vCPUs (Intel Xeon), summing to 82 s.", "PBEsol+U search for the lowest filling of the orbitals (20 atoms, 12 k-points, spin-polarised, light settings): 2.8 min on 4 vCPUs (Intel Xeon).", "Together these used 1.9 vCPU-hours."]}}